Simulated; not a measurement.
{"formula": "ZnTiN2", "space_group": "P3m1", "property": "band gap", "method": {"name": "HSE06, without phonons or spin–orbit coupling, but for the values that name the coupling", "program": "our DFT code", "known_error": "In our tests on 150 semiconductors to which it gave 1 to 4 eV, HSE06 missed the measured gap by 0.3 eV on average, and was up to about 1 eV too narrow in ionic ones."}, "structure": {"cell": {"a": 3.065, "c": 5.201}, "sites": [["Zn", "1a", 0, 0, 0], ["Ti", "1b", "1/3", "2/3", 0.4513], ["N", "1a", 0, 0, 0.6289], ["N", "1c", "2/3", "1/3", 0.205]], "relaxed_in": "r²SCAN", "starting_structure": "a calculated one from the Alexandria database"}, "values": {"band_gap_eV": 2.15, "gap_type": "indirect", "valence_top_at": "Γ", "conduction_bottom_at": "L", "least_direct_gap_eV": 2.49, "least_direct_gap_at": "Γ", "band_gap_with_spin_orbit_eV": 2.14}, "ground_state": {"method": "r²SCAN", "program": "our DFT code", "energy_above_hull_meV_per_atom": 44, "band_gap_eV": 1.35, "magnetic_order": "none"}, "repeats": [{"of": "relaxation and ground state", "report": ["VASP relaxed ZnTiN₂ again in r²SCAN, from our DFT code's structure but with its own starting spins, with VASP's own PAW files and energies of the elements. Our DFT code's values are in brackets.", "It has space group P3m1, with a = 3.067 Å (3.065 Å), c = 5.203 Å (5.201 Å), and no atom shifted by more than 0.003 Å within the cell.", "Formation energy: −1.022 eV per atom (−1.020).", "Volume: 10.59 Å³ per atom (10.58).", "Gap in HSE06: 2.15 eV (2.15).", "Gap in r²SCAN: 1.35 eV (1.35).", "For the gap, VASP ran HSE06 on a coarse k-mesh. Its gap is corrected by the change in our DFT code's from that mesh to the ground state's, which is +0.01 eV."], "run_times": {"this_calculation": ["The learned potential PET-OMat, finite-difference Hessian to precondition DFT's relaxation (4 atoms): 13 s on 4 vCPUs (AMD EPYC).", "Our DFT code, HSE06 single point with band energies (4 atoms, 75 k-points, bands at 2 k-points): 10 s on 16 vCPUs (AMD EPYC)."]}}, {"of": "a study of the band edges with spin–orbit coupling", "report": ["VASP calculated the crystal again in r²SCAN with spin–orbit coupling, self-consistently and with no atom moved. VASP's levels were taken at the k-points of our DFT code's edges. The bands without the coupling are our DFT code's, and so is the finding of which levels have opposed spins.", "Band gap with the coupling: 1.34 eV, indirect, from Γ to L.", "Without the coupling, neither edge is a threefold level that lies clear of the other bands, so no split-off energy is given.", "Spins at the valence edge: the band's two branches lie within 1 meV of each other. Near Γ they have no splitting that is linear in k, or one with a coefficient under 0.05 eV Å. The fit gives about 0.022, which is too small for this tool to resolve.", "Spins at the conduction edge: the band's two branches lie within 1 meV of each other. Near L they have no splitting that is linear in k, or one with a coefficient under 0.05 eV Å. The fit gives about 0.046, which is too small for this tool to resolve."]}], "notes_on_the_results": {"notes": ["The gap with spin–orbit coupling is HSE06's, less the 0.01 eV that the coupling takes from the gap in r²SCAN on this structure.", "The remaining notes are on the crystal's structure and ground state.", "The crystal lies 44 meV per atom above another structure of this formula, one from the Materials Project in space group Pna2_1."]}, "run_times": {"this_property": ["Our DFT code, HSE06 single point with band energies (4 atoms, 375 k-points, bands at 3 k-points): 16 s on 16 vCPUs (AMD EPYC).", "Our DFT code, r²SCAN+SOC single point with band energies (4 atoms, 243 k-points, with a search for the band edges over many further k-points): 12 s on 4 vCPUs (AMD EPYC).", "Together these used 5.1 vCPU-minutes.", "Of these, the runs added for a study of the band edges with spin–orbit coupling (methods run: r²SCAN+SOC) used 48 vCPU-seconds.", "A calculation may also rest on runs that weren't added for it."]}}